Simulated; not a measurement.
{"formula": "PdGeSeS2", "space_group": "C2/m", "property": "surface energy and band edges", "of": {"face": "(2 0 -1)", "termination": "Se, with Pd at 0.84 Å beneath it as cut"}, "method": {"name": "r²SCAN+rVV10 on a slab, with HSE06 for the band edges that are marked so", "program": "dft", "known_error": "In our tests on ten faces, ionisation energies were on average 0.4 eV off in HSE06 and 0.8 in r²SCAN, and up to 1.1 and 1.7 too low (MgO), and seven faces' affinities 0.3 and 0.4 eV off on average, and up to 0.9 and 1.2; the surface energy is untested."}, "notes": ["Layers, chains or molecules can stay where the learned potential left them, with forces under the limit, so the outer atoms' moves are unsure.", "The cut breaks no bond between nearest neighbours.", "The slab is bare and stoichiometric. A learned potential (PET-OMat) chose its cut and starting positions, from which r²SCAN+rVV10 relaxed it, with its middle held. A reconstruction may have been missed.", "The remaining notes are on the crystal's structure and ground state.", "The gap in r²SCAN+rVV10 is typically 20 to 30% too narrow, by our tests."], "values": {"surface_energy_J_per_m2": 0.18, "ionisation_energy_eV": 5.86, "electron_affinity_eV": 4.61, "ionisation_energy_hse06_eV": 6.29, "electron_affinity_hse06_eV": 4.25, "gap_at_face_eV": 1.24, "tensile_surface_stress_averaged_over_directions_N_per_m": 0.1, "outer_atoms_move_out_from_slab_middle_A": {"Se": -0.02}}, "structure": {"cell": {"a": 14.324, "b": 3.502, "c": 9.364, "beta": 107.33}, "sites": [["Pd", "4i", 0.1174, 0, 0.4823], ["Ge", "4i", 0.4152, 0, 0.1904], ["Se", "4i", 0.4118, 0, 0.7071], ["S", "4i", 0.1294, 0, 0.9646], ["S", "4i", 0.3251, 0, 0.3476]], "relaxed_in": "r²SCAN+rVV10", "starting_structure": "a calculated one from the Open Quantum Materials Database", "slab": {"atoms": 30, "thickness_A": 19.3, "surface_cell": {"a": 3.5, "b": 10.1, "gamma": 80.0}}}, "ground_state": {"method": "r²SCAN+rVV10", "program": "dft", "energy_above_hull_meV_per_atom": 2, "magnetic_order": "none"}, "run_times": {"this_property": ["The learned potential PET-OMat, first guess at the structure, which DFT may not use (10 atoms): 9 s on 4 vCPUs (Intel Xeon).", "The learned potential PET-OMat, screening and relaxations of candidate slabs, 3 runs (at most 128 atoms): from 41 s (1 face) to 5.5 min (16 faces) on 16 vCPUs (AMD EPYC), summing to 7.1 min.", "r²SCAN+rVV10 relaxation in a fixed cell, 6 runs (cell with vacuum): from 13 s (20 atoms, 10 k-points, 5 steps) to 25 s (30 atoms, 15 k-points, 5 steps) on 16 vCPUs, summing to 1.9 min.", "r²SCAN+rVV10 single point, 9 runs: from 16 s (20 atoms, 8 k-points, cell with vacuum) to 35 s (20 atoms, 18 k-points, cell with vacuum) on 4 vCPUs (AMD EPYC), summing to 3.4 min.", "r²SCAN+rVV10 single point, 3 runs (30 atoms, cell with vacuum): from 13 s to 20 s (both of those: 18 k-points) on 16 vCPUs (AMD EPYC), summing to 49 s.", "r²SCAN+rVV10 single point with band energies, 3 runs (30 atoms, cell with vacuum): from 25 s (12 k-points, bands at 25 k-points) to 38 s (18 k-points, bands at 31 k-points) on 16 vCPUs (AMD EPYC), summing to 89 s.", "r²SCAN+rVV10 single point with band energies, 2 runs (10 atoms, bands at 1 k-point): 11 s (36 k-points) and 12 s (60 k-points) on 4 vCPUs (AMD EPYC).", "HSE06 single point with band energies (10 atoms, 60 k-points, bands at 5 k-points): 24 s on 16 vCPUs (AMD EPYC).", "HSE06 single point, 3 runs (20 atoms, 8 k-points, cell with vacuum): 34 to 38 s each on 16 vCPUs (AMD EPYC), summing to 1.8 min.", "Together these used 3.9 vCPU-hours.", "These runs were for 3 cuts of its faces together."]}}